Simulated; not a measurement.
{"formula": "YGe2", "space_group": "Cmmm", "property": "phonon spectrum", "method": {"name": "harmonic phonons by finite displacements in r²SCAN", "program": "The DFT code for the forces and phonopy 4.13 for the interpolation, with our own scripts for the force constants and sums", "known_error": "In our tests on crystals that r²SCAN makes metals without moments, the entropy at 298 K was typically 2% from the measured one and at worst 13% too low (13 crystals), the highest optical frequency at Γ, without any longitudinal shift, typically 4% and at worst 14% (14), and the zone's boundary wasn't tested."}, "notes": ["The force constants are from frozen waves at 6 distinct wavevectors, on a superlattice that is at least 7 Å across. One 10.5 Å across wasn't run, since it might have passed our limits on one calculation's memory, time or number of runs. The softest waves were calculated again with more k-points.", "The electrons are smeared by 0.15 eV, which weakens any anomaly that comes from the Fermi surface.", "On a superlattice under 10 Å across the displacements may be off by 5% or more, since it has few of the long waves on which they rest.", "The sums over the modes are given whether or not the crystal survives to each temperature, and leave out anharmonicity, thermal expansion and the electrons' part.", "The k-points can move a metal's low modes far: in our tests a denser mesh raised one by half in one metal, and made a large imaginary one real in another.", "An instability that the Fermi surface causes between the calculated wavevectors could be missed, as could a weak one to a uniform strain.", "The Debye temperature is that of a Debye spectrum with the same mean frequency, and can lie far from the usual one, which rests on the sound waves.", "The dispersion's lines are in the reciprocal axes of the conventional cell, and run from Γ up to the wave that doubles the primitive cell. A point with * is interpolated, which is least sure for the lowest branches, and can make a real mode imaginary. On a superlattice under 10 Å across, a low mode with * can be off by half or more, as one was in our test of HfVGe.", "Wavevectors q are in the reciprocal axes of the conventional cell. After ≡ comes the shortest equivalent one."], "caution": "The crystal's structure or ground state is in some doubt; see the notes after the results.", "structure": {"cell": {"a": 4.058, "b": 31.91, "c": 3.956}, "sites": [["Y", "4i", 0, 0.4298, 0], ["Y", "4j", 0, 0.3125, 0.5], ["Ge", "2a", 0, 0, 0], ["Ge", "2c", 0.5, 0, 0.5], ["Ge", "4i", 0, 0.1479, 0], ["Ge", "4i", 0, 0.2271, 0], ["Ge", "4j", 0, 0.0995, 0.5]], "relaxed_in": "r²SCAN", "starting_structure": "a calculated one from the Materials Cloud three-dimensional crystals database, as copied in the data set Massive Atomic Diversity"}, "values": {"has_imaginary_modes": false, "highest_frequency_cm-1": 241, "optical_frequencies_at_gamma_cm-1": [39, 44, 48, 54, 64, 65, 72, 73, 75, 77, 84, 97, 99, 120, 126, 127, 134, 134, 136, 139, 155, 164, 169, 173, 181, 195, 196, 200, 224, 229, 232, 240, 241], "frequencies_at_zone_boundary_cm-1": {"q = (1, 0, 0) ≡ (0, 1, 0)": [13, 17, 29, 31, 39, 40, 52, 59, 66, 71, 73, 76, 84, 87, 100, 104, 109, 124, 132, 133, 134, 140, 146, 148, 154, 169, 177, 178, 196, 199, 200, 221, 229, 232, 241, 241], "q = (0, 0, 1/2)": [25, 36, 73, 77, 81, 87, 91, 97, 102, 105, 106, 110, 112, 123, 123, 126, 127, 127, 139, 143, 144, 148, 151, 162, 162, 172, 181, 183, 187, 193, 203, 209, 211, 225, 225, 231], "q = (1, 0, 1/2) ≡ (0, 1, 1/2)": [29, 33, 73, 76, 81, 87, 95, 96, 100, 105, 108, 110, 111, 122, 123, 126, 126, 127, 139, 141, 146, 148, 151, 162, 162, 171, 180, 181, 188, 198, 199, 208, 211, 225, 225, 231], "q = (1/2, 1/2, 0)": [49, 50, 71, 75, 90, 90, 95, 95, 102, 107, 110, 112, 113, 115, 115, 130, 133, 135, 137, 138, 145, 146, 148, 154, 155, 171, 180, 184, 187, 193, 199, 199, 223, 223, 234, 235], "q = (1/2, 1/2, 1/2)": [50, 55, 56, 61, 66, 67, 81, 82, 91, 96, 107, 111, 111, 112, 114, 118, 130, 137, 139, 146, 147, 155, 158, 158, 158, 177, 177, 188, 190, 195, 211, 211, 212, 212, 236, 237]}, "dispersion_cm-1": {"(ζ, 0, 0)": {"ζ = 0": [0, 0, 0, 39, 44, 48, 54, 64, 65, 72, 73, 75, 77, 85, 97, 99, 120, 126, 127, 134, 134, 136, 139, 155, 164, 169, 173, 181, 195, 196, 200, 224, 229, 232, 240, 241], "ζ = 1/2*": [49, 50, 70, 75, 90, 90, 95, 95, 102, 107, 109, 112, 113, 114, 115, 129, 134, 135, 137, 138, 145, 145, 148, 154, 155, 171, 179, 184, 187, 193, 199, 199, 223, 223, 235, 235], "ζ = 1": [13, 17, 29, 31, 39, 40, 52, 59, 66, 71, 73, 76, 84, 87, 100, 104, 109, 124, 132, 133, 134, 140, 146, 148, 154, 169, 177, 178, 196, 199, 200, 221, 229, 232, 241, 241]}, "(0, ζ, 0)": {"ζ = 0": [0, 0, 0, 39, 44, 48, 54, 64, 65, 72, 73, 75, 77, 85, 97, 99, 120, 126, 127, 134, 134, 136, 139, 155, 164, 169, 173, 181, 195, 196, 200, 224, 229, 232, 240, 241], "ζ = 1/2*": [8, 10, 20, 35, 36, 53, 55, 58, 65, 69, 75, 75, 82, 86, 99, 101, 114, 125, 132, 134, 136, 136, 139, 155, 158, 171, 173, 180, 196, 197, 200, 223, 229, 232, 241, 241], "ζ = 1": [13, 17, 29, 31, 39, 40, 52, 59, 66, 71, 73, 76, 84, 87, 100, 104, 109, 124, 132, 133, 134, 140, 146, 148, 154, 169, 177, 178, 196, 199, 200, 221, 229, 232, 241, 241]}, "(0, 0, ζ)": {"ζ = 0": [0, 0, 0, 39, 44, 48, 54, 64, 65, 72, 73, 75, 77, 85, 97, 99, 120, 126, 127, 134, 134, 136, 139, 155, 164, 169, 173, 181, 195, 196, 200, 224, 229, 232, 240, 241], "ζ = 1/4*": [36, 50, 64, 64, 71, 74, 76, 80, 87, 88, 90, 97, 99, 104, 105, 106, 120, 123, 136, 137, 141, 144, 147, 147, 164, 171, 182, 185, 188, 189, 194, 215, 223, 227, 238, 239], "ζ = 1/2": [25, 36, 73, 77, 81, 87, 91, 97, 102, 105, 106, 110, 112, 123, 123, 126, 127, 127, 139, 143, 144, 148, 151, 162, 162, 172, 181, 183, 187, 193, 203, 209, 211, 225, 225, 231]}}, "density_of_states": {"bin_width_cm-1": 20, "percent_of_modes": [0, 2, 5, 10, 14, 12, 11, 13, 8, 11, 5, 9, 1]}, "mean_frequency_cm-1": 136, "mean_frequency_by_element_cm-1": {"Y": 130, "Ge": 138}, "debye_temperature_of_the_mean_frequency_K": 260, "widest_gap_cm-1": 0, "zero_point_energy_meV_per_atom": 25.3, "vibrational_free_energy_meV_per_atom": {"50 K": 24, "100 K": 19, "200 K": -4, "298 K": -38, "600 K": -188, "1000 K": -446}, "vibrational_entropy_J_per_K_mol_atoms": {"50 K": 4.9, "100 K": 14.6, "200 K": 29.0, "298 K": 38.4, "600 K": 55.5, "1000 K": 68.1}, "isochoric_heat_capacity_J_per_K_mol_atoms": {"50 K": 9.5, "100 K": 18.1, "200 K": 22.8, "298 K": 23.9, "600 K": 24.7, "1000 K": 24.9}, "isochoric_specific_heat_at_298_K_J_per_g_K": 0.307, "mean_on_site_force_constant_N_per_m": {"Y": 100, "Ge": 97}, "rms_displacement_along_one_axis_at_298_K_Å": {"Y": 0.093, "Ge": 0.108}, "rms_displacement_along_one_axis_at_0_K_Å": {"Y": 0.041, "Ge": 0.046}, "rms_displacement_by_axis_at_298_K_Å": {"Y": {"a": 0.082, "b": 0.113, "c": 0.081}, "Ge": {"a": 0.099, "b": 0.124, "c": 0.098}}}, "ground_state": {"method": "r²SCAN", "program": "dft", "energy_above_hull_meV_per_atom": 75, "magnetic_order": "none"}, "notes_on_the_results": {"notes": ["The zone's boundary is listed only where a wave doubles the cell. The softest mode there has 63% of its kinetic energy on Ge and 37% on Y, and moves the atoms mostly along c.", "The spectrum has no gap wider than 6 cm⁻¹.", "The remaining notes are on the crystal's structure and ground state.", "Another structure of this formula, one built by analogy with a form of TmGe₂, in space group Cmcm, lies 42 meV per atom below the crystal."]}, "run_times": {"this_property": ["r²SCAN single point, 77 runs: from 15 s (12 atoms, 448 k-points) to 6.2 min (24 atoms, 560 k-points) on 16 vCPUs, summing to 3.0 h.", "phonopy, phonon spectrum and thermal properties from given force constants (12 atoms): 2 s on 4 vCPUs (AMD EPYC).", "phonopy, phonon density of states from given force constants (12 atoms): 1 s on 4 vCPUs (AMD EPYC).", "phonopy, phonon dispersion from given force constants (12 atoms): 2 s on 4 vCPUs (AMD EPYC).", "Together these used 47 vCPU-hours."]}}